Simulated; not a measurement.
{"material": "amorphous Si₆₅N₂₅H₁₀ at 2.243 g/cm³", "family": "covalent amorphous films", "design": {"base": "Si", "second": "H", "second_percent": 10, "third": "N", "third_percent": 25, "fourth": null, "fourth_percent": 0, "packing": 89}, "nominal_atomic_percent": {"H": 10.0, "N": 25.0, "Si": 65.0}, "method": "One cell of this glass, which learned potentials quenched from the melt and DFT then relaxed. One cell's values scatter about the glass's. Springs hindered gas molecules from forming while it was hot, and where there is Si they also hinder any O from bonding to C or H. The density is an input. So fast a quench leaves far more dangling bonds than a real film has, and the composition may really crystallise or unmix. VASP then calculated the cells in r²SCAN+rVV10 at one k-point, without spin. A cell counts as relaxed if no force is over 0.15 eV/Å. A learned potential proposes how the ions follow a strain or a field, and directions in which it slides are pinned. That can leave one cell's modulus a fifth too high. The moduli are Voigt's averages, an upper bound. Neighbours are counted within 0.4 Å of the sum of their covalent radii but not across four-membered rings, and their means are over the atoms other than hydrogen. The mean bond length averages each kind of bond's median, and leaves out bonds to hydrogen. The formation energy is from the elements' crystals and molecules, whose runs had their own cutoff and k-meshes, with no correction. The electrons' responses are plain r²SCAN's. The spectrum is of independent electrons on a finer mesh, with the empty bands raised by HSE06's shift. The index is at 633 nm, from ε∞ in a finite field, with that spectrum's dispersion. A defect's absorption can pull a cell's index below √ε∞.", "check_against_measurements": {"summary": "Against measurements on deposited films, at their measured densities, this method's mean error, and its root-mean-square error in a change, were: Young's modulus 15% high and 31% (9 cases, and 4 with no value); index 31% high and 76% (10 cases, and 7 with no value); dielectric constant κ 4% low and 23% (13 cases, and 1 with no value). Over amorphous materials of all sorts, they were 1% high and 2% for 50 bond lengths, and 1% high and 13% for 53 coordination numbers. The index did no better than predicting no change. No formation energy or thermal conductivity was compared.", "properties": {"Young's modulus": {"bar": "missed, with an error in a change of 31%, against a bar of 22% and 143% for predicting no change", "least_change_taken_as_resolved": "37%"}, "dielectric constant κ": {"bar": "missed, with an error in a change of 23%, against a bar of 15% and 40% for predicting no change", "least_change_taken_as_resolved": "27%"}, "mean bond length": {"bar": "missed, with an error in a change of 2.7% among films, against a bar of 2% and 22% for predicting no change", "least_change_taken_as_resolved": "4%"}, "mean coordination number": {"bar": "missed, with an error in a change of 13% (15% among films), against a bar of 10% and 69% for predicting no change", "least_change_taken_as_resolved": "17%"}}, "failed": {"refractive index": "an error in a change of 76%, against a bar of 3.5% and 18% for predicting no change"}}, "atoms_in_the_cell": {"H": 11, "N": 27, "Si": 70}, "density_g_per_cm3": 2.243, "youngs_modulus_gpa": 119.574, "mean_coordination": 3.68, "mean_bond_length_angstrom": 2.112, "formation_energy_ev_per_atom": -0.288, "pressure_gpa": -4.776, "bulk_modulus_gpa": 64.205, "shear_modulus_gpa": 50.258, "failures": [], "structure_from_the_learned_potential": {"cubic_cell_side_angstrom": 12.036, "positions_angstrom": {"H": [[2.528, 6.645, 7.99], [11.151, 9.556, 1.554], [5.904, 2.517, 7.069], [3.464, 2.399, 1.612], [9.343, 11.383, 6.701], [3.136, 4.711, 6.073], [8.482, 6.376, 11.03], [3.765, 2.61, 5.444], [3.201, 3.888, 3.716], [1.913, 6.551, 10.793], [6.673, 4.661, 10.8]], "N": [[1.03, 7.972, 2.474], [8.11, 6.277, 3.424], [3.448, 9.267, 3.261], [4.498, 5.987, 11.065], [3.28, 6.325, 8.586], [6.249, 8.642, 3.518], [6.083, 6.977, 1.331], [8.782, 1.54, 8.043], [1.33, 10.825, 2.301], [3.986, 5.251, 6.199], [1.227, 5.042, 2.432], [3.543, 10.466, 0.563], [4.063, 4.909, 1.523], [1.132, 9.156, 11.912], [8.103, 5.814, 5.91], [5.983, 6.42, 7.64], [4.738, 3.072, 11.431], [3.479, 8.552, 10.327], [6.397, 1.815, 9.545], [4.625, 7.994, 5.677], [4.192, 11.884, 2.91], [10.256, 3.556, 6.776], [3.325, 7.641, 0.971], [3.173, 6.524, 3.671], [5.737, 5.877, 4.1], [7.681, 4.143, 8.103], [4.983, 4.171, 8.862]], "Si": [[4.538, 6.401, 0.728], [6.553, 11.417, 7.323], [8.714, 2.505, 0.389], [5.023, 1.5, 10.674], [9.185, 3.237, 8.135], [11.39, 1.308, 11.027], [5.61, 8.077, 7.188], [11.511, 8.795, 6.15], [4.543, 5.477, 7.814], [7.652, 9.258, 7.171], [9.463, 2.372, 3.575], [4.56, 3.273, 1.114], [9.011, 7.402, 11.977], [4.972, 11.376, 11.997], [7.603, 0.632, 8.971], [0.149, 9.604, 10.478], [2.756, 7.845, 2.642], [4.671, 9.262, 9.174], [9.059, 6.841, 4.816], [10.52, 5.965, 1.072], [9.784, 9.125, 10.486], [1.12, 2.788, 7.501], [11.609, 4.676, 6.934], [2.902, 8.989, 11.902], [0.124, 0.431, 7.576], [11.348, 4.964, 11.049], [7.233, 2.64, 4.104], [10.085, 0.156, 2.774], [6.596, 2.268, 1.87], [0.186, 6.452, 2.713], [0.347, 11.752, 3.493], [0.768, 3.117, 11.627], [0.693, 10.904, 5.752], [4.726, 11.503, 4.57], [0.574, 9.392, 1.543], [11.429, 6.473, 5.087], [3.106, 10.692, 2.275], [6.847, 0.359, 5.109], [5.223, 4.503, 10.559], [9.928, 0.668, 7.036], [11.617, 8.243, 8.479], [10.182, 3.733, 1.817], [2.139, 2.91, 9.625], [8.504, 10.916, 3.961], [5.751, 11.992, 2.02], [2.917, 5.02, 2.83], [6.347, 9.862, 10.87], [7.013, 9.879, 2.494], [9.08, 7.74, 8.57], [8.415, 11.105, 10.713], [7.24, 5.123, 4.537], [3.018, 0.745, 9.568], [0.773, 2.0, 4.107], [9.668, 0.365, 0.388], [4.839, 9.184, 4.376], [4.352, 6.406, 4.966], [0.535, 3.458, 2.033], [6.544, 6.995, 3.025], [3.237, 6.818, 10.209], [10.655, 2.322, 5.516], [0.745, 11.83, 9.776], [9.203, 9.148, 5.399], [2.946, 11.668, 6.083], [6.268, 3.128, 8.361], [6.989, 8.362, 0.62], [7.628, 5.823, 7.572], [11.232, 6.006, 8.896], [2.484, 1.926, 5.783], [4.193, 11.315, 8.058], [9.942, 3.167, 10.395]]}}, "structure_relaxed_by_dft": {"cubic_cell_side_angstrom": 12.036, "positions_angstrom": {"H": [[2.54, 6.632, 7.975], [11.117, 9.558, 1.56], [5.898, 2.541, 7.045], [3.444, 2.398, 1.628], [9.295, 11.383, 6.681], [3.36, 4.489, 6.008], [8.571, 6.378, 10.998], [3.766, 2.553, 5.393], [3.194, 3.883, 3.739], [1.896, 6.598, 10.741], [6.663, 4.686, 10.818]], "N": [[1.032, 7.97, 2.454], [8.104, 6.246, 3.448], [3.465, 9.27, 3.246], [4.473, 5.995, 11.063], [3.349, 6.432, 8.554], [6.265, 8.622, 3.514], [6.069, 6.959, 1.328], [8.774, 1.535, 8.058], [1.324, 10.811, 2.305], [4.012, 5.241, 6.205], [1.22, 5.031, 2.438], [3.526, 10.494, 0.552], [4.051, 4.904, 1.522], [1.116, 9.175, 11.898], [8.104, 5.834, 5.934], [6.002, 6.446, 7.669], [4.707, 3.086, 11.428], [3.506, 8.579, 10.333], [6.376, 1.829, 9.55], [4.629, 7.986, 5.672], [4.216, 11.878, 2.911], [10.252, 3.538, 6.815], [3.32, 7.654, 0.965], [3.172, 6.525, 3.665], [5.734, 5.864, 4.107], [7.684, 4.155, 8.12], [4.979, 4.184, 8.859]], "Si": [[4.519, 6.403, 0.725], [6.543, 11.448, 7.343], [8.644, 2.586, 0.416], [4.971, 1.495, 10.667], [9.176, 3.233, 8.167], [11.359, 1.275, 11.016], [5.611, 8.087, 7.181], [11.551, 8.713, 6.142], [4.563, 5.496, 7.816], [7.638, 9.295, 7.113], [9.462, 2.413, 3.603], [4.547, 3.263, 1.112], [9.019, 7.428, 11.971], [4.963, 11.418, 11.977], [7.59, 0.644, 9.006], [0.122, 9.588, 10.447], [2.755, 7.849, 2.64], [4.673, 9.304, 9.173], [9.068, 6.825, 4.818], [10.527, 5.999, 1.092], [9.748, 9.209, 10.565], [1.08, 2.672, 7.436], [11.678, 4.595, 6.894], [2.897, 9.011, 11.894], [0.105, 0.369, 7.559], [11.395, 4.947, 11.099], [7.223, 2.645, 4.136], [10.076, 0.189, 2.776], [6.574, 2.258, 1.891], [0.188, 6.453, 2.728], [0.33, 11.728, 3.496], [0.721, 3.057, 11.665], [0.678, 10.84, 5.733], [4.726, 11.495, 4.575], [0.552, 9.388, 1.528], [11.431, 6.454, 5.086], [3.109, 10.704, 2.268], [6.851, 0.35, 5.117], [5.211, 4.511, 10.56], [9.912, 0.648, 7.045], [11.536, 8.092, 8.49], [10.144, 3.775, 1.833], [2.004, 3.062, 9.547], [8.512, 10.909, 3.948], [5.765, 11.959, 1.994], [2.913, 5.013, 2.837], [6.318, 9.876, 10.894], [7.02, 9.869, 2.483], [8.992, 7.942, 8.6], [8.364, 11.158, 10.792], [7.229, 5.112, 4.577], [3.006, 0.889, 9.52], [0.742, 1.965, 4.102], [9.606, 0.448, 0.406], [4.849, 9.171, 4.366], [4.347, 6.395, 4.965], [0.505, 3.446, 2.052], [6.547, 6.968, 3.023], [3.242, 6.854, 10.191], [10.626, 2.302, 5.539], [0.761, 11.842, 9.77], [9.241, 9.146, 5.37], [2.937, 11.609, 6.06], [6.256, 3.137, 8.352], [6.979, 8.34, 0.603], [7.648, 5.854, 7.605], [11.893, 5.815, 8.948], [2.482, 1.865, 5.74], [4.156, 11.351, 8.06], [9.942, 3.183, 10.411]]}}, "run_times": ["melt and quenches on learned NEPs in LAMMPS, and an anneal on PET-MAD-S 1.6, 6 runs (108 to 109 atoms): 2,814 to 3,683 s each on 4 vCPUs (Intel Xeon).", "r²SCAN+rVV10 relaxation in VASP, 6 runs (108 to 109 atoms): 371 to 1,136 s each on 16 vCPUs (AMD EPYC, Intel Xeon).", "r²SCAN response to a field in VASP, 3 runs (108 to 109 atoms): 1,288 to 4,168 s each on 16 vCPUs (AMD EPYC, Intel Xeon).", "r²SCAN response to a field in VASP (again, by damped steps, as the Born charges had missed their sum rule) (108 atoms): 5,479 s on 16 vCPUs (AMD EPYC).", "r²SCAN+rVV10 force constants in VASP, 3 runs (108 to 109 atoms): 709 to 889 s each on 16 vCPUs (AMD EPYC).", "r²SCAN+rVV10 elastic constants in VASP, 6 runs (108 to 109 atoms): 823 to 1,857 s each on 16 vCPUs (AMD EPYC, Intel Xeon).", "HSE06 levels in VASP, 4 runs (108 to 109 atoms): 98 to 259 s each on 16 vCPUs (AMD EPYC, Intel Xeon).", "r²SCAN optical spectrum in VASP, 4 runs (108 to 109 atoms): 497 to 1,063 s each on 16 vCPUs (AMD EPYC, Intel Xeon).", "r²SCAN response to a field in VASP, with no result: 96 s on 16 vCPUs (AMD EPYC)."]}